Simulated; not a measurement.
{"formula": "YCuS2", "space_group": "Pnma", "property": "point defect", "of": {"defect": "Sm on Y's site"}, "method": {"name": "r²SCAN supercell at one k-point, searched from several starting structures in PBEsol, corrected for its size, and set against HSE06's band edges, with the 4f electrons of Sm held in the core, as many as Sm³⁺ has", "program": "VASP 6.6.1, with our DFT code for the band edges and the permittivity, and pydefect 0.10.1 for the correction", "known_error": "This sort of defect wasn't checked systematically, but donors' levels deeper than 0.1 eV were 0.4 eV from measured ones on average, and anion vacancies' 0.6 eV; any level at which the 4f shell of Sm gains or loses an electron is missing, and so is any charge that needs one; formation energies were 0.5 eV off for Schottky and Frenkel pairs, nearly all in halides, and a like calculation of neutral oxygen vacancies was 0.8 eV off."}, "notes": ["Charges from +2 to −4 were calculated, in a supercell of 64 atoms whose images lie 10.1 Å apart. There, at one mean-value k-point, away from Γ, VASP relaxed 24 defect structures with PBEsol, and then, with r²SCAN, the best at each charge that the defect held. A relaxation stops, often at its first step in the second functional, once it is predicted to gain under 4 meV more in the first or 8 meV in the second, and that gain is counted. One that runs out of steps may have up to 50 meV left. The size correction (after Kumagai and Oba) uses a static permittivity of 13.3 to 16.0 by axis.", "The 4f electrons of Sm are held in the core, so any band edge, level or trapping that they would bring is left out.", "An electron that might trap itself beside it wasn't sought. Only the nearest neighbours are listed, so longer bonds may be left out. HSE06 often makes so wide a gap too narrow, by a few tenths of an eV or, in the widest, by over 2 eV, so levels may lie further from one edge or both than is given, and one just inside the true gap may be missed. The edges' error also passes into the formation energies of charged states, and of those with a shallow or localised carrier.", "The remaining notes are on the crystal's structure and ground state.", "r²SCAN puts Cu's and Ag's filled d levels too high, so such a compound's gap is typically 0.6 to 1.1 eV too narrow, and can close."], "caution": "Some of these results are doubtful; see the notes after them.", "structure": {"cell": {"a": 13.454, "b": 3.946, "c": 6.245}, "sites": [["Y", "4c", 0.1345, 0.25, 0.0023], ["Cu", "4c", 0.4565, 0.25, 0.1218], ["S", "4c", 0.2979, 0.25, 0.2562], ["S", "4c", 0.4612, 0.25, 0.7461]], "relaxed_in": "r²SCAN", "starting_structure": "a measured one from the Crystallography Open Database"}, "values": {"host_band_gap_eV": 2.67, "stable_charges": [0], "transition_levels": [], "formation_energy_with_fermi_level_at_valence_band_top_eV": {"0": 0.23, "-1": 3.19, "-2": 6.21}, "formation_energy_with_fermi_level_in_mid_gap_eV": 0.23, "growth_for_these_energies": {"favours_the_defect": "most", "chemical_potentials_from_elements_at_0_K_eV": {"Sm": -4.91, "Y": -4.84}, "in_equilibrium_with": ["solid SmCuS₂ from the Materials Project"]}}, "ground_state": {"method": "r²SCAN", "program": "our DFT code", "energy_above_hull_meV_per_atom": 0, "magnetic_order": "none"}, "notes_on_the_results": {"notes": ["Aligned by the mean electrostatic potential, HSE06's valence-band top lies 0.65 eV below r²SCAN's, and its conduction-band bottom 0.10 eV above r²SCAN's, whose gap is 1.92 eV with the supercell's settings. Unless it is said below, a deep level stays put while those edges move, so its depth changes by that edge's shift.", "The defect is neutral at every Fermi level, with no level in the gap. No negative state was found to be stable in the gap (though the crossing (0/−1) lies only 0.29 eV inside the conduction band).", "At a charge of 0, it has 6 S at 2.70 to 2.85 Å, where Y had 6 S at 2.66 to 2.81 Å.", "With the Fermi level at the valence-band top, the formation energy is 9.50 eV at a charge of −3 and 12.74 eV at −4. By these runs those charges are never stable, and in a larger cell the defect may not keep them.", "Another form of this crystal is 1 meV per atom lower, so this one may be unstable to a distortion that this supercell can't hold."]}, "run_times": {"this_property": ["Our DFT code, r²SCAN single point (16 atoms, 30 k-points): 10 s on 4 vCPUs (AMD EPYC).", "Our DFT code, HSE06 single point with band energies (16 atoms, 30 k-points, bands at 4 k-points): 1.8 min on 16 vCPUs (AMD EPYC).", "Our DFT code, r²SCAN single point with band energies (16 atoms, 64 k-points, bands at 4 k-points): 16 s on 4 vCPUs (AMD EPYC).", "Our DFT code, r²SCAN DFPT Γ-point phonons, permittivity and Born charges with their ground state (16 atoms, 48 k-points, further k-points of its own for the field's response): 88 s on 16 vCPUs (AMD EPYC).", "pydefect, finite-size charge corrections, 28 runs: 2 to 3 s each on 4 vCPUs, summing to 67 s.", "Its runs, timed or not, include those on the perfect crystal, and any on an element, but not those behind its hull of competing phases."]}}